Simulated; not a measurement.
{"formula": "SrSbTeO6", "space_group": "P-31c", "property": "band gap", "method": {"name": "HSE06, without phonons or spin–orbit coupling, but for the values that name the coupling", "program": "dft", "known_error": "We have no test on such magnets, and in our tests on 44 magnetic insulators of 3d metals HSE06 missed the measured gap by 0.7 eV on average."}, "notes": ["Whether the gap is direct is judged in the zone of the magnetic cell, which is twice as large as the crystal's primitive cell and folds its bands.", "That is with the moments along c, and is only an estimate, since a magnet's band edges may be other states in the two methods.", "The remaining notes are on the crystal's structure and ground state.", "r²SCAN can choose the wrong magnetic order, or give one to a crystal that really has none.", "By the formula's charges, its Sb or Te has a partly filled s shell, so in the real crystal those ions may split into two valences, and have no moments. In our tests the lowest forms of BaBiO₃, SrBiO₃ and BiO₂ had two Bi sites and no moments."], "caution": "The crystal's structure or ground state is in some doubt; see the notes after the results.", "structure": {"cell": {"a": 5.406, "c": 10.715}, "sites": [["Sr", "2b", 0, 0, 0], ["Sb", "2c", "1/3", "2/3", 0.25], ["Te", "2d", "2/3", "1/3", 0.25], ["O", "12i", 0.0085, 0.3806, 0.1459]], "relaxed_in": "r²SCAN", "starting_structure": "a calculated one from the Alexandria database"}, "values": {"band_gap_eV": 0.9, "gap_type": "indirect", "least_direct_gap_eV": 1.16, "band_gap_with_spin_orbit_eV": 0.9, "sizes_of_the_largest_moments_within_atomic_spheres_μB": {"Te": 0.14, "O": 0.11}}, "ground_state": {"method": "r²SCAN", "program": "dft", "energy_above_hull_meV_per_atom": 128, "band_gap_eV": 0.19, "band_gap_with_spin_orbit_eV": 0.19, "magnetic_order": "antiferromagnetic"}, "notes_on_the_results": {"notes": ["Spin–orbit coupling doesn't change the gap in r²SCAN on this structure, and so is taken not to change HSE06's.", "The coupling changes the ground state's gap by at most a third, and on average narrows its direct gaps by under a third of the least one, so the bands are taken not to be inverted by it.", "The remaining notes are on the crystal's structure and ground state.", "The ground state's band edges weren't searched for again with spin–orbit coupling, so its gap with that may be too wide."]}, "run_times": {"this_property": ["HSE06 single point with band energies, 2 runs (36 atoms, 16 k-points, spin-polarised): 88 s (bands at 6 k-points) and 2.0 min (bands at 5 k-points) on 32 vCPUs (AMD EPYC)."]}}